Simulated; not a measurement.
{"formula": "PdIn6Ga2O8", "space_group": "Fm-3m", "property": "Seebeck coefficient against doping and temperature", "of": {"carriers": "holes"}, "method": {"name": "Boltzmann equation at a constant relaxation time, on HSE06's bands with spin–orbit coupling, as our own script fitted them to its levels and r²SCAN's", "program": "The DFT code and BoltzTraP2 26.3.1", "known_error": "In our only tests with gaps over 1 eV in r²SCAN, on three oxides and TiCoSb, whose gaps reach 2.2 eV, it fell short of all 14 measured coefficients, typically by a third."}, "notes": ["BoltzTraP2 interpolated the bands from 79 k-points that symmetry leaves distinct, and misses further points near the edges by about 1 meV.", "Each mass is that of one parabolic band with as many holes and the same conductivity or Seebeck coefficient.", "While one sign of carrier conducts, the coefficient depends on how the relaxation time changes with energy, and not on its length. The second set of values has scattering in proportion to the density of states, which in doped crystals missed measurements by more, nearly always falling short, and sometimes had the wrong sign.", "Doping only moves the Fermi level in the static crystal's bands, which is crude at 10²¹ per cm³. Phonon drag and polarons are left out, and whether the crystal can be so doped or so heated isn't calculated.", "The remaining notes are on the crystal's structure and ground state.", "The gap of an oxide of Zn, Cd, In or tetravalent Sn in r²SCAN is often half the real one."], "caution": "Some of these results are doubtful; see the notes after them.", "values": {"net_doping_per_cm3": [1e+18, 1e+19, 1e+20, 1e+21], "seebeck_coefficient_microvolt_per_K": {"300 K": [852, 654, 456, 259], "600 K": [882, 684, 485, 284], "900 K": [889, 691, 492, 291]}, "seebeck_coefficient_with_scattering_by_density_of_states_microvolt_per_K": {"300 K": [849, 651, 456, 281], "600 K": [941, 743, 545, 347], "900 K": [943, 762, 564, 363]}, "conductivity_over_relaxation_time_1e18_per_ohm_m_s": {"300 K": [0.005, 0.05, 0.5, 5.0], "600 K": [0.0051, 0.051, 0.52, 5.2], "900 K": [0.0051, 0.051, 0.51, 5.1]}, "fermi_level_below_the_valence_band_top_eV": {"300 K": [-0.19, -0.13, -0.07, -0.01], "600 K": [-0.42, -0.3, -0.19, -0.06], "900 K": [-0.66, -0.49, -0.31, -0.12]}, "conductivity_mass_in_electron_masses": {"300 K": [5.7, 5.7, 5.7, 5.7], "600 K": [5.5, 5.5, 5.5, 5.4], "900 K": [5.5, 5.5, 5.5, 5.5]}, "seebeck_mass_in_electron_masses": {"300 K": [16, 16, 16, 16], "600 K": [10, 10, 10, 9.7], "900 K": [7.2, 7.2, 7.1, 6.8]}, "highest_power_factor_over_relaxation_time_1e10_W_per_m_K2_s": {"300 K": 33, "600 K": 42, "900 K": 44}, "doping_at_that_power_factor_per_cm3": {"300 K": 1e+21, "600 K": 1e+21, "900 K": 1e+21}, "seebeck_coefficient_at_that_power_factor_microvolt_per_K": {"300 K": 259, "600 K": 284, "900 K": 291}, "gap_of_these_bands_eV": 1.86}, "structure": {"cell": {"a": 10.011}, "sites": [["Pd", "4a", 0, 0, 0], ["In", "24e", 0.2525, 0, 0], ["Ga", "8c", 0.25, 0.25, 0.25], ["O", "32f", 0.3587, 0.3587, 0.3587]], "relaxed_in": "r²SCAN", "starting_structure": "a guess, made by putting other elements into another crystal's structure, and relaxing or resizing it with learned potentials"}, "ground_state": {"method": "r²SCAN", "program": "dft", "energy_above_hull_meV_per_atom": 0, "magnetic_order": "none"}, "notes_on_the_results": {"notes": ["The holes are so heavy that they may hop rather than move in bands, which the calculation assumes.", "The bands are r²SCAN's, corrected by a fit to HSE06's own levels at 33 k-points. Near the edges the fit misses a point that is left out of it by about 1 meV, on average.", "The bands have a gap of 1.86 eV, against a gap of 1.27 eV in r²SCAN with spin–orbit coupling.", "Within 0.3 eV of their top, the valence bands have maxima at L (4 valleys), at L (4 valleys, 0.04 eV lower) and at Γ (one valley, 0.12 eV lower). Valleys with a barrier of under 15 meV between them count as one.", "At 900 K and light doping, the undoped crystal's own electrons and holes shrink the second set's values, which then hang on the gap.", "The highest power factor is sought among the dopings of 10¹⁷ to 10²¹ per cm³ that give the coefficient the carriers' own sign, and leave the Fermi level within 0.5 eV of the gap. At 300, 600 and 900 K it is still rising at one of those limits."]}, "run_times": {"this_property": ["r²SCAN+SOC single point with band energies, 5 runs (17 atoms, 4×4×4 k-mesh): from 10 s (bands at 3 k-points) to 19 s (bands at 79 k-points) on 16 vCPUs (AMD EPYC), summing to 67 s.", "Gaussian-process model of a hybrid's correction to the bands, 3 runs: 1 s each on 4 vCPUs (AMD EPYC), summing to 3 s.", "HSE06+SOC single point with band energies, 3 runs (17 atoms, 16 k-points, light settings): from 69 s (bands at 9 k-points) to 82 s (bands at 12 k-points) on 16 vCPUs (AMD EPYC), summing to 3.7 min.", "BoltzTraP2, band interpolation and Boltzmann transport (17 atoms, 4 bands, 79 irreducible k-points): 4 s on 4 vCPUs (AMD EPYC).", "BoltzTraP2, band interpolation and search for valleys (17 atoms, 4 bands, 79 irreducible k-points): 3 s on 4 vCPUs (AMD EPYC).", "Together these used 78 vCPU-minutes."]}}